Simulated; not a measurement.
{"formula": "Sr7NbSi2N9", "space_group": "P2_1/m", "property": "spin–orbit splittings at the band edges", "method": {"name": "r²SCAN with spin–orbit coupling", "program": "dft", "known_error": "In our tests on 11 semiconductors with no atom heavier than tellurium, r²SCAN's split-off energies were typically 5% under the measured ones (in Carrier and Wei, arXiv:cond-mat/0403409), while its gaps are usually too narrow, and its spin splittings have had only one test against measurement (Sakano et al., arXiv:1205.3005)."}, "notes": ["The bands, and so the gap, were made self-consistent with spin–orbit coupling, with no atom moved.", "The crystal has an inversion, which with time reversal keeps every level twofold, so no band's spins are split.", "The remaining notes are on the crystal's structure and ground state.", "The gap in r²SCAN is typically 20 to 30% too narrow, by our tests."], "values": {"r²SCAN_gap_without_the_coupling_eV": 2.02, "r²SCAN_gap_with_the_coupling_eV": 2.02, "valence_top_at": "Γ", "conduction_bottom_at": "Γ", "valence_spin_splitting_meV": 0, "valence_spin_splitting_coefficient_α_eV_Å": 0, "conduction_spin_splitting_meV": 0, "conduction_spin_splitting_coefficient_α_eV_Å": 0}, "structure": {"cell": {"a": 6.382, "b": 10.314, "c": 9.473, "beta": 90.46}, "sites": [["Sr", "2e", 0.1007, 0.25, 0.205], ["Sr", "4f", 0.0721, 0.5824, 0.1676], ["Sr", "4f", 0.2486, 0.0796, 0.5068], ["Sr", "4f", 0.431, 0.5521, 0.8312], ["Nb", "2e", 0.7163, 0.25, 0.438], ["Si", "2e", 0.3265, 0.25, 0.9334], ["Si", "2e", 0.5402, 0.25, 0.7193], ["N", "2e", 0.2608, 0.25, 0.7461], ["N", "2e", 0.4577, 0.25, 0.3376], ["N", "2e", 0.6067, 0.25, 0.9045], ["N", "4f", 0.1257, 0.605, 0.6521], ["N", "4f", 0.2357, 0.1066, 0.0127], ["N", "4f", 0.3682, 0.616, 0.3709]], "relaxed_in": "r²SCAN", "starting_structure": "a guess, made by putting other elements into another crystal's structure, and relaxing or resizing it with learned potentials"}, "ground_state": {"method": "r²SCAN", "program": "dft", "energy_above_hull_meV_per_atom": 0, "magnetic_order": "none"}, "notes_on_the_results": {"notes": ["Without the coupling, neither edge is a threefold level that lies clear of the other bands, so no split-off energy is given."]}, "run_times": {"this_property": ["r²SCAN+SOC single point with band energies (38 atoms, 16 k-points, with a search for the band edges over many further k-points): 43 s on 16 vCPUs (AMD EPYC)."]}}